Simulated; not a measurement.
{"material": "amorphous Hf₀.₈Zr₀.₂O₂ on GaN", "family": "amorphous insulators on GaN and silicon carbide", "design": {"channel": "GaN", "host": "Hf", "guest": "Zr", "share": 0.2, "nitrogen": 0}, "what": "one periodic stack of amorphous Hf₀.₈Zr₀.₂O₂ and GaN(0001), with two interfaces", "formula": "Ga120Hf28Zr7H18N120O79", "method": "Quenched from the melt with the learned potential PET-MAD, and partly relaxed in r²SCAN with the channel's inner planes held. The barriers use this stack's line-up, HSE06 edges for the channel, and dielectric-dependent PBE0 edges for the vibrating glass. The channel is two mirrored halves, whose backs are capped with hydrogen and face each other across a gap.", "check_against_measurements": {"summary": "Barriers for holes were compared with 18 photoemission values from three groups, mostly of simple oxides on GaN. A change of insulator within one group's values was 0.63 eV off, against 1.03 eV for predicting no change, but among the metal oxides alone it was hardly better than predicting no change. Barriers for electrons failed the same check (1.6 eV off, no better than no change), and oxynitrides, the interface's own dipole and the other properties are unchecked.", "properties": {"barrier for holes": {"bar": "missed, with an error in a change of 0.63 eV, where 0.5 was allowed and predicting no change gives 1.03", "least_change_taken_as_resolved": "0.65 eV"}}, "failed": {"barrier for electrons": "an error in a change of 1.63 eV, against a bar of 0.50 and 1.60 for predicting no change"}}, "caveats": ["The hybrid's gaps of these glasses can miss those of real films by about 2 eV either way. Silica's is 9.9 eV against a measured 8.9 (Afanas'ev and Stesmans, 2000), and MgO's barriers on GaN are 2.3 eV for holes and 0.1 for electrons, against a measured 1.2 and 2.8 (Supardan and colleagues, 2019)."], "caution": "Some of these results are doubtful; see the notes after them.", "against_photoemission": "This very pair wasn't compared. In the check's HfO₂ on GaN, the barrier for holes is 0.31 eV above the median of 2 series of measurements (whose values span 1.3 eV). This design may miss by another amount.", "quench_ps": 13.8, "barriers_ev": {"electrons": 1.808, "holes": 1.102}, "r2scan_gap_at_one_k_point_ev": 2.405, "largest_force_left_ev_angstrom": 0.095, "structure_from_learned_potential": {"lattice_angstrom": [[9.567, 5.524, 0.0], [-9.567, 5.524, 0.0], [0.0, 0.0, 44.749]], "sites_fractional": [["Ga", 0.9987, 0.5025, 0.6272], ["Ga", 0.1608, 0.8328, 0.6274], ["Ga", 0.9955, 0.9933, 0.6279], ["Ga", 0.1682, 0.3372, 0.6267], ["Ga", 0.3343, 0.67, 0.6276], ["Ga", 0.3306, 0.1653, 0.6246], ["Ga", 0.4977, 0.5, 0.6238], ["Ga", 0.6647, 0.8395, 0.6275], ["Ga", 0.4942, 0.9995, 0.6277], ["Ga", 0.6699, 0.3342, 0.6265], ["Ga", 0.83, 0.664, 0.6257], ["Ga", 0.8366, 0.1679, 0.627], ["N", 0.1672, 0.6692, 0.6137], ["N", 0.3291, 0.9978, 0.6121], ["N", 0.1616, 0.1653, 0.6138], ["N", 0.332, 0.5034, 0.6117], ["N", 0.4979, 0.8358, 0.6126], ["N", 0.5003, 0.3327, 0.6117], ["N", 0.6646, 0.671, 0.6132], ["N", 0.8339, 0.0007, 0.6127], ["N", 0.6661, 0.1635, 0.6139], ["N", 0.833, 0.4992, 0.6117], ["N", 0.9969, 0.8316, 0.6118], ["N", 0.0003, 0.3353, 0.6125], ["Ga", 0.167, 0.6672, 0.5695], ["Ga", 0.3327, 0.9991, 0.5688], ["Ga", 0.1652, 0.1662, 0.5693], ["Ga", 0.3326, 0.5007, 0.5685], ["Ga", 0.4997, 0.8336, 0.5692], ["Ga", 0.5005, 0.333, 0.5684], ["Ga", 0.6671, 0.6683, 0.569], ["Ga", 0.8336, 0.0001, 0.5692], ["Ga", 0.6666, 0.1657, 0.5695], ["Ga", 0.8336, 0.4997, 0.5686], ["Ga", 0.0, 0.8335, 0.5687], ["Ga", 0.9999, 0.3336, 0.5691], ["N", 0.0, 0.5, 0.5547], ["N", 0.1667, 0.8333, 0.5547], ["N", 0.0, 0.0, 0.5547], ["N", 0.1667, 0.3333, 0.5547], ["N", 0.3333, 0.6667, 0.5547], ["N", 0.3333, 0.1667, 0.5547], ["N", 0.5, 0.5, 0.5547], ["N", 0.6667, 0.8333, 0.5547], ["N", 0.5, 0.0, 0.5547], ["N", 0.6667, 0.3333, 0.5547], ["N", 0.8333, 0.6667, 0.5547], ["N", 0.8333, 0.1667, 0.5547], ["Ga", 0.0, 0.5, 0.5109], ["Ga", 0.1667, 0.8333, 0.5109], ["Ga", 0.0, 0.0, 0.5109], ["Ga", 0.1667, 0.3333, 0.5109], ["Ga", 0.3333, 0.6667, 0.5109], ["Ga", 0.3333, 0.1667, 0.5109], ["Ga", 0.5, 0.5, 0.5109], ["Ga", 0.6667, 0.8333, 0.5109], ["Ga", 0.5, 0.0, 0.5109], ["Ga", 0.6667, 0.3333, 0.5109], ["Ga", 0.8333, 0.6667, 0.5109], ["Ga", 0.8333, 0.1667, 0.5109], ["N", 0.1667, 0.6667, 0.4966], ["N", 0.3333, 1.0, 0.4966], ["N", 0.1667, 0.1667, 0.4966], ["N", 0.3333, 0.5, 0.4966], ["N", 0.5, 0.8333, 0.4966], ["N", 0.5, 0.3333, 0.4966], ["N", 0.6667, 0.6667, 0.4966], ["N", 0.8333, 1.0, 0.4966], ["N", 0.6667, 0.1667, 0.4966], ["N", 0.8333, 0.5, 0.4966], ["N", 0.0, 0.8333, 0.4966], ["N", 1.0, 0.3333, 0.4966], ["Ga", 0.1667, 0.6667, 0.4529], ["Ga", 0.3333, 1.0, 0.4529], ["Ga", 0.1667, 0.1667, 0.4529], ["Ga", 0.3333, 0.5, 0.4529], ["Ga", 0.5, 0.8333, 0.4529], ["Ga", 0.5, 0.3333, 0.4529], ["Ga", 0.6667, 0.6667, 0.4529], ["Ga", 0.8333, 1.0, 0.4529], ["Ga", 0.6667, 0.1667, 0.4529], ["Ga", 0.8333, 0.5, 0.4529], ["Ga", 0.0, 0.8333, 0.4529], ["Ga", 1.0, 0.3333, 0.4529], ["N", 0.0, 0.5, 0.4386], ["N", 0.1667, 0.8333, 0.4386], ["N", 0.0, 0.0, 0.4386], ["N", 0.1667, 0.3333, 0.4386], ["N", 0.3333, 0.6667, 0.4386], ["N", 0.3333, 0.1667, 0.4386], ["N", 0.5, 0.5, 0.4386], ["N", 0.6667, 0.8333, 0.4386], ["N", 0.5, 0.0, 0.4386], ["N", 0.6667, 0.3333, 0.4386], ["N", 0.8333, 0.6667, 0.4386], ["N", 0.8333, 0.1667, 0.4386], ["Ga", 0.0, 0.5, 0.3948], ["Ga", 0.1667, 0.8333, 0.3948], ["Ga", 0.0, 0.0, 0.3948], ["Ga", 0.1667, 0.3333, 0.3948], ["Ga", 0.3333, 0.6667, 0.3948], ["Ga", 0.3333, 0.1667, 0.3948], ["Ga", 0.5, 0.5, 0.3948], ["Ga", 0.6667, 0.8333, 0.3948], ["Ga", 0.5, 0.0, 0.3948], ["Ga", 0.6667, 0.3333, 0.3948], ["Ga", 0.8333, 0.6667, 0.3948], ["Ga", 0.8333, 0.1667, 0.3948], ["N", 0.1667, 0.6667, 0.3805], ["N", 0.3333, 1.0, 0.3805], ["N", 0.1667, 0.1667, 0.3805], ["N", 0.3333, 0.5, 0.3805], ["N", 0.5, 0.8333, 0.3805], ["N", 0.5, 0.3333, 0.3805], ["N", 0.6667, 0.6667, 0.3805], ["N", 0.8333, 1.0, 0.3805], ["N", 0.6667, 0.1667, 0.3805], ["N", 0.8333, 0.5, 0.3805], ["N", 0.0, 0.8333, 0.3805], ["N", 1.0, 0.3333, 0.3805], ["H", 0.3333, 1.0, 0.3577], ["H", 0.1667, 0.1667, 0.3577], ["H", 0.3333, 0.5, 0.3577], ["H", 0.5, 0.8333, 0.3577], ["H", 0.6667, 0.6667, 0.3577], ["H", 0.6667, 0.1667, 0.3577], ["H", 0.8333, 0.5, 0.3577], ["H", 0.0, 0.8333, 0.3577], ["H", 1.0, 0.3333, 0.3577], ["Ga", 0.9983, 0.4986, 0.0024], ["Ga", 0.1693, 0.832, 0.9992], ["Ga", 0.0024, 0.0069, 0.9997], ["Ga", 0.1604, 0.3342, 0.0001], ["Ga", 0.3331, 0.6683, 0.9981], ["Ga", 0.3341, 0.1699, 0.0003], ["Ga", 0.4989, 0.5013, 0.0009], ["Ga", 0.6721, 0.8343, 0.9986], ["Ga", 0.4986, 0.9979, 0.0005], ["Ga", 0.6666, 0.3365, 0.0027], ["Ga", 0.8311, 0.6637, 0.0008], ["Ga", 0.8284, 0.1682, 0.9993], ["N", 0.168, 0.6658, 0.0147], ["N", 0.3323, 0.0006, 0.0137], ["N", 0.1673, 0.1708, 0.0147], ["N", 0.3303, 0.5006, 0.0132], ["N", 0.5026, 0.8322, 0.0131], ["N", 0.4989, 0.3358, 0.0152], ["N", 0.6668, 0.6673, 0.0147], ["N", 0.8336, 0.0041, 0.0137], ["N", 0.6625, 0.1659, 0.0147], ["N", 0.8335, 0.5, 0.0163], ["N", 0.0009, 0.8356, 0.0123], ["N", 0.995, 0.3306, 0.0151], ["Ga", 0.1675, 0.6668, 0.0581], ["Ga", 0.3333, 0.0001, 0.0577], ["Ga", 0.1666, 0.1673, 0.058], ["Ga", 0.3327, 0.5003, 0.0575], ["Ga", 0.5008, 0.8329, 0.0573], ["Ga", 0.4994, 0.3337, 0.0585], ["Ga", 0.6669, 0.667, 0.058], ["Ga", 0.8333, 0.0007, 0.0575], ["Ga", 0.6665, 0.1662, 0.0582], ["Ga", 0.8336, 0.5001, 0.0591], ["Ga", 0.0004, 0.8339, 0.0572], ["Ga", 0.9992, 0.3323, 0.0584], ["N", 0.0, 0.5, 0.0723], ["N", 0.1667, 0.8333, 0.0723], ["N", 0.0, 0.0, 0.0723], ["N", 0.1667, 0.3333, 0.0723], ["N", 0.3333, 0.6667, 0.0723], ["N", 0.3333, 0.1667, 0.0723], ["N", 0.5, 0.5, 0.0723], ["N", 0.6667, 0.8333, 0.0723], ["N", 0.5, 0.0, 0.0723], ["N", 0.6667, 0.3333, 0.0723], ["N", 0.8333, 0.6667, 0.0723], ["N", 0.8333, 0.1667, 0.0723], ["Ga", 0.0, 0.5, 0.1161], ["Ga", 0.1667, 0.8333, 0.1161], ["Ga", 0.0, 0.0, 0.1161], ["Ga", 0.1667, 0.3333, 0.1161], ["Ga", 0.3333, 0.6667, 0.1161], ["Ga", 0.3333, 0.1667, 0.1161], ["Ga", 0.5, 0.5, 0.1161], ["Ga", 0.6667, 0.8333, 0.1161], ["Ga", 0.5, 0.0, 0.1161], ["Ga", 0.6667, 0.3333, 0.1161], ["Ga", 0.8333, 0.6667, 0.1161], ["Ga", 0.8333, 0.1667, 0.1161], ["N", 0.1667, 0.6667, 0.1304], ["N", 0.3333, 1.0, 0.1304], ["N", 0.1667, 0.1667, 0.1304], ["N", 0.3333, 0.5, 0.1304], ["N", 0.5, 0.8333, 0.1304], ["N", 0.5, 0.3333, 0.1304], ["N", 0.6667, 0.6667, 0.1304], ["N", 0.8333, 1.0, 0.1304], ["N", 0.6667, 0.1667, 0.1304], ["N", 0.8333, 0.5, 0.1304], ["N", 0.0, 0.8333, 0.1304], ["N", 1.0, 0.3333, 0.1304], ["Ga", 0.1667, 0.6667, 0.1741], ["Ga", 0.3333, 1.0, 0.1741], ["Ga", 0.1667, 0.1667, 0.1741], ["Ga", 0.3333, 0.5, 0.1741], ["Ga", 0.5, 0.8333, 0.1741], ["Ga", 0.5, 0.3333, 0.1741], ["Ga", 0.6667, 0.6667, 0.1741], ["Ga", 0.8333, 1.0, 0.1741], ["Ga", 0.6667, 0.1667, 0.1741], ["Ga", 0.8333, 0.5, 0.1741], ["Ga", 0.0, 0.8333, 0.1741], ["Ga", 1.0, 0.3333, 0.1741], ["N", 0.0, 0.5, 0.1884], ["N", 0.1667, 0.8333, 0.1884], ["N", 0.0, 0.0, 0.1884], ["N", 0.1667, 0.3333, 0.1884], ["N", 0.3333, 0.6667, 0.1884], ["N", 0.3333, 0.1667, 0.1884], ["N", 0.5, 0.5, 0.1884], ["N", 0.6667, 0.8333, 0.1884], ["N", 0.5, 0.0, 0.1884], ["N", 0.6667, 0.3333, 0.1884], ["N", 0.8333, 0.6667, 0.1884], ["N", 0.8333, 0.1667, 0.1884], ["Ga", 0.0, 0.5, 0.2322], ["Ga", 0.1667, 0.8333, 0.2322], ["Ga", 0.0, 0.0, 0.2322], ["Ga", 0.1667, 0.3333, 0.2322], ["Ga", 0.3333, 0.6667, 0.2322], ["Ga", 0.3333, 0.1667, 0.2322], ["Ga", 0.5, 0.5, 0.2322], ["Ga", 0.6667, 0.8333, 0.2322], ["Ga", 0.5, 0.0, 0.2322], ["Ga", 0.6667, 0.3333, 0.2322], ["Ga", 0.8333, 0.6667, 0.2322], ["Ga", 0.8333, 0.1667, 0.2322], ["N", 0.1667, 0.6667, 0.2465], ["N", 0.3333, 1.0, 0.2465], ["N", 0.1667, 0.1667, 0.2465], ["N", 0.3333, 0.5, 0.2465], ["N", 0.5, 0.8333, 0.2465], ["N", 0.5, 0.3333, 0.2465], ["N", 0.6667, 0.6667, 0.2465], ["N", 0.8333, 1.0, 0.2465], ["N", 0.6667, 0.1667, 0.2465], ["N", 0.8333, 0.5, 0.2465], ["N", 0.0, 0.8333, 0.2465], ["N", 1.0, 0.3333, 0.2465], ["H", 0.3333, 1.0, 0.2693], ["H", 0.1667, 0.1667, 0.2693], ["H", 0.3333, 0.5, 0.2693], ["H", 0.5, 0.8333, 0.2693], ["H", 0.6667, 0.6667, 0.2693], ["H", 0.6667, 0.1667, 0.2693], ["H", 0.8333, 0.5, 0.2693], ["H", 0.0, 0.8333, 0.2693], ["H", 1.0, 0.3333, 0.2693], ["O", 0.9409, 0.1829, 0.776], ["O", 0.12, 0.8487, 0.7964], ["O", 0.0027, 0.4957, 0.6679], ["O", 0.0383, 0.6257, 0.7554], ["O", 0.8917, 0.3345, 0.8493], ["O", 0.7781, 0.2514, 0.9049], ["Zr", 0.945, 0.7744, 0.6966], ["Hf", 0.6153, 0.1764, 0.9343], ["O", 0.689, 0.0256, 0.7215], ["Hf", 0.5137, 0.8684, 0.6979], ["O", 0.8141, 0.6117, 0.7287], ["O", 0.8228, 0.6161, 0.9609], ["Hf", 0.6645, 0.7915, 0.8734], ["O", 0.3628, 0.0149, 0.844], ["O", 0.1314, 0.3338, 0.9583], ["O", 0.4628, 0.5398, 0.8262], ["O", 0.919, 0.3551, 0.7298], ["Hf", 0.0038, 0.6496, 0.9356], ["O", 0.0034, 0.1245, 0.7228], ["Hf", 0.6335, 0.5146, 0.8198], ["O", 0.1322, 0.8879, 0.7257], ["O", 0.3124, 0.2228, 0.8526], ["O", 0.9622, 0.9522, 0.6691], ["Hf", 0.2593, 0.0509, 0.8114], ["O", 0.6059, 0.6279, 0.905], ["Hf", 0.5089, 0.9761, 0.8209], ["O", 0.4978, 0.9959, 0.9584], ["O", 0.7186, 0.8375, 0.9588], ["O", 0.6653, 0.89, 0.6677], ["O", 0.1808, 0.7971, 0.959], ["Hf", 0.299, 0.9901, 0.6953], ["O", 0.5095, 0.5167, 0.9591], ["O", 0.4219, 0.1785, 0.719], ["O", 0.5067, 0.6939, 0.716], ["O", 0.4405, 0.7489, 0.901], ["O", 0.9084, 0.3846, 0.786], ["O", 0.1278, 0.1584, 0.8074], ["O", 0.4471, 0.2776, 0.8057], ["O", 0.018, 0.0527, 0.9587], ["O", 0.4067, 0.7709, 0.8178], ["Zr", 0.8747, 0.4875, 0.8703], ["Hf", 0.7607, 0.1783, 0.7566], ["O", 0.7309, 0.7119, 0.8373], ["O", 0.82, 0.5509, 0.9072], ["O", 0.6297, 0.4979, 0.7724], ["Zr", 0.3579, 0.8466, 0.9262], ["O", 0.6349, 0.9255, 0.8489], ["Hf", 0.7673, 0.117, 0.8705], ["O", 0.6619, 0.3292, 0.6674], ["O", 0.657, 0.4082, 0.8534], ["O", 0.1766, 0.4517, 0.7983], ["O", 0.1882, 0.4608, 0.7203], ["O", 0.3688, 0.8894, 0.7227], ["Hf", 0.0969, 0.4822, 0.7585], ["Hf", 0.9329, 0.7951, 0.817], ["O", 0.723, 0.9649, 0.9027], ["Hf", 0.9709, 0.3296, 0.9314], ["Hf", 0.093, 0.1487, 0.8646], ["O", 0.3272, 0.1884, 0.9598], ["Hf", 0.0404, 0.0763, 0.7646], ["O", 0.1422, 0.8461, 0.6687], ["O", 0.1862, 0.3711, 0.6678], ["O", 0.6607, 0.0733, 0.7913], ["O", 0.9112, 0.8937, 0.7819], ["O", 0.3683, 0.681, 0.6693], ["O", 0.1626, 0.0704, 0.8994], ["Hf", 0.847, 0.0083, 0.6952], ["O", 0.2833, 0.6748, 0.7624], ["Zr", 0.2001, 0.2117, 0.9343], ["O", 0.6477, 0.335, 0.9613], ["Zr", 0.4194, 0.5844, 0.926], ["O", 0.8387, 0.5913, 0.8036], ["O", 0.081, 0.9641, 0.8438], ["O", 0.8309, 0.6517, 0.666], ["O", 0.5914, 0.7204, 0.7734], ["O", 0.4622, 0.0452, 0.9039], ["O", 0.912, 0.1116, 0.8435], ["Hf", 0.4058, 0.6378, 0.7908], ["O", 0.174, 0.783, 0.9033], ["O", 0.9908, 0.4887, 0.961], ["O", 0.8804, 0.1783, 0.6684], ["O", 0.0017, 0.1853, 0.9046], ["O", 0.3394, 0.1608, 0.6661], ["Hf", 0.2245, 0.8267, 0.7596], ["O", 0.9729, 0.6883, 0.8563], ["Hf", 0.2987, 0.3489, 0.8171], ["Zr", 0.8644, 0.9341, 0.9293], ["O", 0.8731, 0.8787, 0.8822], ["O", 0.1545, 0.34, 0.8482], ["O", 0.4938, 0.4502, 0.7207], ["O", 0.3029, 0.3941, 0.9109], ["O", 0.5528, 0.3065, 0.9094], ["Hf", 0.8197, 0.4945, 0.7631], ["O", 0.8077, 0.1898, 0.9579], ["O", 0.662, 0.2945, 0.7542], ["O", 0.3526, 0.4095, 0.7726], ["O", 0.0166, 0.4991, 0.9047], ["O", 0.246, 0.1169, 0.7653], ["Hf", 0.6527, 0.4934, 0.9333], ["O", 0.3511, 0.6812, 0.9562], ["O", 0.8031, 0.8267, 0.7167], ["O", 0.6193, 0.1484, 0.8514], ["O", 0.4726, 0.4713, 0.6649], ["Hf", 0.3585, 0.522, 0.6934], ["Hf", 0.6472, 0.6514, 0.7388], ["Hf", 0.9898, 0.2922, 0.8169], ["O", 0.9701, 0.8188, 0.9256], ["Hf", 0.0604, 0.8614, 0.8853], ["O", 0.3768, 0.9822, 0.7863], ["Zr", 0.4456, 0.2958, 0.7587], ["Hf", 0.0142, 0.3575, 0.6908], ["O", 0.4535, 0.9765, 0.669], ["Hf", 0.4835, 0.1988, 0.8695], ["Hf", 0.5055, 0.3246, 0.6862]]}, "structure_after_r2scan": {"lattice_angstrom": [[9.567, 5.524, 0.0], [-9.567, 5.524, 0.0], [0.0, 0.0, 44.749]], "sites_fractional": [["Ga", 0.0013, 0.501, 0.6277], ["Ga", 0.1634, 0.8324, 0.6277], ["Ga", 0.9981, 0.9927, 0.6282], ["Ga", 0.1701, 0.3361, 0.627], ["Ga", 0.3365, 0.6687, 0.6279], ["Ga", 0.3327, 0.1645, 0.6249], ["Ga", 0.4996, 0.4988, 0.624], ["Ga", 0.6671, 0.8385, 0.6275], ["Ga", 0.4964, 0.9982, 0.6277], ["Ga", 0.6721, 0.333, 0.6265], ["Ga", 0.8327, 0.6635, 0.626], ["Ga", 0.839, 0.1671, 0.6271], ["N", 0.1693, 0.6683, 0.614], ["N", 0.3313, 0.9972, 0.6122], ["N", 0.1639, 0.1646, 0.6139], ["N", 0.3339, 0.5024, 0.6119], ["N", 0.4999, 0.8346, 0.6127], ["N", 0.5023, 0.3318, 0.6117], ["N", 0.6666, 0.6699, 0.6133], ["N", 0.8363, 0.0001, 0.6128], ["N", 0.6682, 0.1625, 0.6139], ["N", 0.8356, 0.4985, 0.612], ["N", 0.9991, 0.8309, 0.6119], ["N", 0.0026, 0.3346, 0.6126], ["Ga", 0.1671, 0.6671, 0.5698], ["Ga", 0.333, 0.9989, 0.5689], ["Ga", 0.1654, 0.1662, 0.5695], ["Ga", 0.3328, 0.5007, 0.5687], ["Ga", 0.4998, 0.8334, 0.5693], ["Ga", 0.5006, 0.3329, 0.5685], ["Ga", 0.6672, 0.6681, 0.5692], ["Ga", 0.834, 0.0001, 0.5693], ["Ga", 0.6668, 0.1656, 0.5696], ["Ga", 0.834, 0.4998, 0.5688], ["Ga", 0.0003, 0.8335, 0.5689], ["Ga", 0.0002, 0.3337, 0.5692], ["N", 0.0, 0.5, 0.5547], ["N", 0.1667, 0.8333, 0.5547], ["N", 0.0, 0.0, 0.5547], ["N", 0.1667, 0.3333, 0.5547], ["N", 0.3333, 0.6667, 0.5547], ["N", 0.3333, 0.1667, 0.5547], ["N", 0.5, 0.5, 0.5547], ["N", 0.6667, 0.8333, 0.5547], ["N", 0.5, 0.0, 0.5547], ["N", 0.6667, 0.3333, 0.5547], ["N", 0.8333, 0.6667, 0.5547], ["N", 0.8333, 0.1667, 0.5547], ["Ga", 0.0, 0.5, 0.5109], ["Ga", 0.1667, 0.8333, 0.5109], ["Ga", 0.0, 0.0, 0.5109], ["Ga", 0.1667, 0.3333, 0.5109], ["Ga", 0.3333, 0.6667, 0.5109], ["Ga", 0.3333, 0.1667, 0.5109], ["Ga", 0.5, 0.5, 0.5109], ["Ga", 0.6667, 0.8333, 0.5109], ["Ga", 0.5, 0.0, 0.5109], ["Ga", 0.6667, 0.3333, 0.5109], ["Ga", 0.8333, 0.6667, 0.5109], ["Ga", 0.8333, 0.1667, 0.5109], ["N", 0.1667, 0.6667, 0.4966], ["N", 0.3333, 1.0, 0.4966], ["N", 0.1667, 0.1667, 0.4966], ["N", 0.3333, 0.5, 0.4966], ["N", 0.5, 0.8333, 0.4966], ["N", 0.5, 0.3333, 0.4966], ["N", 0.6667, 0.6667, 0.4966], ["N", 0.8333, 1.0, 0.4966], ["N", 0.6667, 0.1667, 0.4966], ["N", 0.8333, 0.5, 0.4966], ["N", 0.0, 0.8333, 0.4966], ["N", 1.0, 0.3333, 0.4966], ["Ga", 0.1667, 0.6667, 0.4529], ["Ga", 0.3333, 1.0, 0.4529], ["Ga", 0.1667, 0.1667, 0.4529], ["Ga", 0.3333, 0.5, 0.4529], ["Ga", 0.5, 0.8333, 0.4529], ["Ga", 0.5, 0.3333, 0.4529], ["Ga", 0.6667, 0.6667, 0.4529], ["Ga", 0.8333, 1.0, 0.4529], ["Ga", 0.6667, 0.1667, 0.4529], ["Ga", 0.8333, 0.5, 0.4529], ["Ga", 0.0, 0.8333, 0.4529], ["Ga", 1.0, 0.3333, 0.4529], ["N", 0.0, 0.5, 0.4386], ["N", 0.1667, 0.8333, 0.4386], ["N", 0.0, 0.0, 0.4386], ["N", 0.1667, 0.3333, 0.4386], ["N", 0.3333, 0.6667, 0.4386], ["N", 0.3333, 0.1667, 0.4386], ["N", 0.5, 0.5, 0.4386], ["N", 0.6667, 0.8333, 0.4386], ["N", 0.5, 0.0, 0.4386], ["N", 0.6667, 0.3333, 0.4386], ["N", 0.8333, 0.6667, 0.4386], ["N", 0.8333, 0.1667, 0.4386], ["Ga", 0.0, 0.5, 0.3948], ["Ga", 0.1667, 0.8333, 0.3948], ["Ga", 0.0, 0.0, 0.3948], ["Ga", 0.1667, 0.3333, 0.3948], ["Ga", 0.3333, 0.6667, 0.3948], ["Ga", 0.3333, 0.1667, 0.3948], ["Ga", 0.5, 0.5, 0.3948], ["Ga", 0.6667, 0.8333, 0.3948], ["Ga", 0.5, 0.0, 0.3948], ["Ga", 0.6667, 0.3333, 0.3948], ["Ga", 0.8333, 0.6667, 0.3948], ["Ga", 0.8333, 0.1667, 0.3948], ["N", 0.1667, 0.6667, 0.3805], ["N", 0.3333, 1.0, 0.3805], ["N", 0.1667, 0.1667, 0.3805], ["N", 0.3333, 0.5, 0.3805], ["N", 0.5, 0.8333, 0.3805], ["N", 0.5, 0.3333, 0.3805], ["N", 0.6667, 0.6667, 0.3805], ["N", 0.8333, 1.0, 0.3805], ["N", 0.6667, 0.1667, 0.3805], ["N", 0.8333, 0.5, 0.3805], ["N", 0.0, 0.8333, 0.3805], ["N", 1.0, 0.3333, 0.3805], ["H", 0.3333, 1.0, 0.3577], ["H", 0.1667, 0.1667, 0.3577], ["H", 0.3333, 0.5, 0.3577], ["H", 0.5, 0.8333, 0.3577], ["H", 0.6667, 0.6667, 0.3577], ["H", 0.6667, 0.1667, 0.3577], ["H", 0.8333, 0.5, 0.3577], ["H", 0.0, 0.8333, 0.3577], ["H", 1.0, 0.3333, 0.3577], ["Ga", 0.9985, 0.4983, 0.0022], ["Ga", 0.1688, 0.8314, 0.9992], ["Ga", 0.0024, 0.0067, 0.9995], ["Ga", 0.1602, 0.3335, 0.0], ["Ga", 0.3334, 0.6682, 0.9982], ["Ga", 0.334, 0.1698, 0.0004], ["Ga", 0.4992, 0.5015, 0.0005], ["Ga", 0.6727, 0.8341, 0.9984], ["Ga", 0.4987, 0.998, 0.0005], ["Ga", 0.6667, 0.3364, 0.0023], ["Ga", 0.8309, 0.6632, 0.0005], ["Ga", 0.8286, 0.1683, 0.9991], ["N", 0.1682, 0.6653, 0.0148], ["N", 0.3323, 0.0003, 0.0138], ["N", 0.1673, 0.1706, 0.0147], ["N", 0.3306, 0.5002, 0.0131], ["N", 0.5031, 0.8325, 0.0131], ["N", 0.4993, 0.3361, 0.0151], ["N", 0.6669, 0.6669, 0.0146], ["N", 0.8342, 0.0043, 0.0137], ["N", 0.6629, 0.1661, 0.0146], ["N", 0.8337, 0.4997, 0.0161], ["N", 0.0006, 0.8353, 0.0124], ["N", 0.9952, 0.3305, 0.0151], ["Ga", 0.1675, 0.6667, 0.058], ["Ga", 0.3331, 0.0001, 0.0577], ["Ga", 0.1667, 0.1674, 0.0579], ["Ga", 0.3327, 0.5002, 0.0574], ["Ga", 0.5007, 0.8328, 0.0572], ["Ga", 0.4996, 0.3338, 0.0583], ["Ga", 0.6668, 0.667, 0.0579], ["Ga", 0.8333, 0.0008, 0.0574], ["Ga", 0.6665, 0.1664, 0.0581], ["Ga", 0.8335, 0.5001, 0.0589], ["Ga", 0.0003, 0.8338, 0.0571], ["Ga", 0.9992, 0.3324, 0.0583], ["N", 0.0, 0.5, 0.0723], ["N", 0.1667, 0.8333, 0.0723], ["N", 0.0, 0.0, 0.0723], ["N", 0.1667, 0.3333, 0.0723], ["N", 0.3333, 0.6667, 0.0723], ["N", 0.3333, 0.1667, 0.0723], ["N", 0.5, 0.5, 0.0723], ["N", 0.6667, 0.8333, 0.0723], ["N", 0.5, 0.0, 0.0723], ["N", 0.6667, 0.3333, 0.0723], ["N", 0.8333, 0.6667, 0.0723], ["N", 0.8333, 0.1667, 0.0723], ["Ga", 0.0, 0.5, 0.1161], ["Ga", 0.1667, 0.8333, 0.1161], ["Ga", 0.0, 0.0, 0.1161], ["Ga", 0.1667, 0.3333, 0.1161], ["Ga", 0.3333, 0.6667, 0.1161], ["Ga", 0.3333, 0.1667, 0.1161], ["Ga", 0.5, 0.5, 0.1161], ["Ga", 0.6667, 0.8333, 0.1161], ["Ga", 0.5, 0.0, 0.1161], ["Ga", 0.6667, 0.3333, 0.1161], ["Ga", 0.8333, 0.6667, 0.1161], ["Ga", 0.8333, 0.1667, 0.1161], ["N", 0.1667, 0.6667, 0.1304], ["N", 0.3333, 1.0, 0.1304], ["N", 0.1667, 0.1667, 0.1304], ["N", 0.3333, 0.5, 0.1304], ["N", 0.5, 0.8333, 0.1304], ["N", 0.5, 0.3333, 0.1304], ["N", 0.6667, 0.6667, 0.1304], ["N", 0.8333, 1.0, 0.1304], ["N", 0.6667, 0.1667, 0.1304], ["N", 0.8333, 0.5, 0.1304], ["N", 0.0, 0.8333, 0.1304], ["N", 1.0, 0.3333, 0.1304], ["Ga", 0.1667, 0.6667, 0.1741], ["Ga", 0.3333, 1.0, 0.1741], ["Ga", 0.1667, 0.1667, 0.1741], ["Ga", 0.3333, 0.5, 0.1741], ["Ga", 0.5, 0.8333, 0.1741], ["Ga", 0.5, 0.3333, 0.1741], ["Ga", 0.6667, 0.6667, 0.1741], ["Ga", 0.8333, 1.0, 0.1741], ["Ga", 0.6667, 0.1667, 0.1741], ["Ga", 0.8333, 0.5, 0.1741], ["Ga", 0.0, 0.8333, 0.1741], ["Ga", 1.0, 0.3333, 0.1741], ["N", 0.0, 0.5, 0.1884], ["N", 0.1667, 0.8333, 0.1884], ["N", 0.0, 0.0, 0.1884], ["N", 0.1667, 0.3333, 0.1884], ["N", 0.3333, 0.6667, 0.1884], ["N", 0.3333, 0.1667, 0.1884], ["N", 0.5, 0.5, 0.1884], ["N", 0.6667, 0.8333, 0.1884], ["N", 0.5, 0.0, 0.1884], ["N", 0.6667, 0.3333, 0.1884], ["N", 0.8333, 0.6667, 0.1884], ["N", 0.8333, 0.1667, 0.1884], ["Ga", 0.0, 0.5, 0.2322], ["Ga", 0.1667, 0.8333, 0.2322], ["Ga", 0.0, 0.0, 0.2322], ["Ga", 0.1667, 0.3333, 0.2322], ["Ga", 0.3333, 0.6667, 0.2322], ["Ga", 0.3333, 0.1667, 0.2322], ["Ga", 0.5, 0.5, 0.2322], ["Ga", 0.6667, 0.8333, 0.2322], ["Ga", 0.5, 0.0, 0.2322], ["Ga", 0.6667, 0.3333, 0.2322], ["Ga", 0.8333, 0.6667, 0.2322], ["Ga", 0.8333, 0.1667, 0.2322], ["N", 0.1667, 0.6667, 0.2465], ["N", 0.3333, 1.0, 0.2465], ["N", 0.1667, 0.1667, 0.2465], ["N", 0.3333, 0.5, 0.2465], ["N", 0.5, 0.8333, 0.2465], ["N", 0.5, 0.3333, 0.2465], ["N", 0.6667, 0.6667, 0.2465], ["N", 0.8333, 1.0, 0.2465], ["N", 0.6667, 0.1667, 0.2465], ["N", 0.8333, 0.5, 0.2465], ["N", 0.0, 0.8333, 0.2465], ["N", 1.0, 0.3333, 0.2465], ["H", 0.3333, 1.0, 0.2693], ["H", 0.1667, 0.1667, 0.2693], ["H", 0.3333, 0.5, 0.2693], ["H", 0.5, 0.8333, 0.2693], ["H", 0.6667, 0.6667, 0.2693], ["H", 0.6667, 0.1667, 0.2693], ["H", 0.8333, 0.5, 0.2693], ["H", 0.0, 0.8333, 0.2693], ["H", 1.0, 0.3333, 0.2693], ["O", 0.9509, 0.1903, 0.7757], ["O", 0.1278, 0.8487, 0.796], ["O", 0.0095, 0.4913, 0.6684], ["O", 0.0472, 0.6266, 0.7552], ["O", 0.8956, 0.3352, 0.8495], ["O", 0.78, 0.2507, 0.9048], ["Zr", 0.9525, 0.774, 0.6968], ["Hf", 0.6159, 0.1767, 0.9339], ["O", 0.6931, 0.0229, 0.7214], ["Hf", 0.5179, 0.8656, 0.6979], ["O", 0.8223, 0.6122, 0.7284], ["O", 0.8231, 0.6167, 0.9607], ["Hf", 0.6743, 0.7923, 0.872], ["O", 0.3684, 0.0162, 0.8434], ["O", 0.1292, 0.3305, 0.9584], ["O", 0.4715, 0.5419, 0.8263], ["O", 0.9234, 0.3587, 0.7303], ["Hf", 0.0034, 0.6477, 0.9352], ["O", 0.0059, 0.1324, 0.7222], ["Hf", 0.6408, 0.5152, 0.8189], ["O", 0.14, 0.8888, 0.7257], ["O", 0.3163, 0.2226, 0.8526], ["O", 0.9693, 0.954, 0.6693], ["Hf", 0.2654, 0.0519, 0.8109], ["O", 0.6085, 0.6318, 0.9045], ["Hf", 0.5157, 0.9776, 0.8207], ["O", 0.4978, 0.9982, 0.9587], ["O", 0.7204, 0.837, 0.9588], ["O", 0.6699, 0.8872, 0.6678], ["O", 0.1775, 0.7961, 0.9592], ["Hf", 0.3059, 0.99, 0.6955], ["O", 0.5117, 0.5193, 0.9589], ["O", 0.4301, 0.1777, 0.719], ["O", 0.5132, 0.6918, 0.716], ["O", 0.4337, 0.7484, 0.9015], ["O", 0.9183, 0.3904, 0.7866], ["O", 0.1355, 0.1609, 0.8072], ["O", 0.4533, 0.2795, 0.8057], ["O", 0.0192, 0.0503, 0.9586], ["O", 0.4161, 0.7734, 0.8169], ["Zr", 0.8773, 0.4877, 0.8701], ["Hf", 0.7662, 0.1762, 0.7561], ["O", 0.7396, 0.7128, 0.8365], ["O", 0.8194, 0.5475, 0.907], ["O", 0.6382, 0.4972, 0.7717], ["Zr", 0.3574, 0.848, 0.9264], ["O", 0.6419, 0.9264, 0.8485], ["Hf", 0.7722, 0.1167, 0.8705], ["O", 0.6655, 0.3268, 0.6672], ["O", 0.6618, 0.4084, 0.8527], ["O", 0.1854, 0.4536, 0.7988], ["O", 0.1936, 0.4571, 0.7208], ["O", 0.3749, 0.8875, 0.7227], ["Hf", 0.1048, 0.4822, 0.7589], ["Hf", 0.941, 0.7956, 0.8162], ["O", 0.7259, 0.9627, 0.9023], ["Hf", 0.9713, 0.3287, 0.9313], ["Hf", 0.0951, 0.147, 0.8642], ["O", 0.328, 0.1889, 0.96], ["Hf", 0.0483, 0.0825, 0.7643], ["O", 0.1477, 0.8456, 0.6688], ["O", 0.1904, 0.3677, 0.6681], ["O", 0.6701, 0.0757, 0.7914], ["O", 0.9229, 0.9003, 0.7817], ["O", 0.3718, 0.6778, 0.6695], ["O", 0.1652, 0.0707, 0.8994], ["Hf", 0.8512, 0.0064, 0.6952], ["O", 0.2914, 0.6735, 0.7621], ["Zr", 0.2012, 0.211, 0.9341], ["O", 0.6489, 0.3356, 0.961], ["Zr", 0.4214, 0.5878, 0.9257], ["O", 0.8462, 0.5926, 0.8029], ["O", 0.0864, 0.9643, 0.8432], ["O", 0.8357, 0.6534, 0.6662], ["O", 0.6021, 0.72, 0.7734], ["O", 0.4632, 0.0453, 0.9037], ["O", 0.9164, 0.1135, 0.8429], ["Hf", 0.4154, 0.6383, 0.7904], ["O", 0.1744, 0.7816, 0.9035], ["O", 0.9905, 0.4873, 0.961], ["O", 0.8841, 0.1766, 0.6683], ["O", 0.0026, 0.1842, 0.9046], ["O", 0.3437, 0.1598, 0.6662], ["Hf", 0.2318, 0.8248, 0.7594], ["O", 0.9763, 0.6888, 0.8563], ["Hf", 0.3052, 0.3516, 0.8177], ["Zr", 0.8658, 0.9327, 0.929], ["O", 0.8811, 0.885, 0.8812], ["O", 0.1586, 0.3394, 0.8485], ["O", 0.5001, 0.4485, 0.7207], ["O", 0.3044, 0.3951, 0.9116], ["O", 0.5538, 0.3065, 0.909], ["Hf", 0.8286, 0.4934, 0.7625], ["O", 0.808, 0.1888, 0.9579], ["O", 0.6687, 0.2924, 0.7547], ["O", 0.3635, 0.415, 0.773], ["O", 0.017, 0.4984, 0.9045], ["O", 0.2516, 0.1216, 0.7646], ["Hf", 0.6532, 0.4937, 0.9328], ["O", 0.3521, 0.6817, 0.9565], ["O", 0.8122, 0.8285, 0.7172], ["O", 0.6238, 0.1477, 0.8518], ["O", 0.4765, 0.4692, 0.6649], ["Hf", 0.3628, 0.5195, 0.6937], ["Hf", 0.6551, 0.6511, 0.7385], ["Hf", 0.9959, 0.2959, 0.8172], ["O", 0.9687, 0.8156, 0.9245], ["Hf", 0.0655, 0.8627, 0.8848], ["O", 0.3842, 0.9844, 0.7857], ["Zr", 0.4534, 0.2974, 0.7586], ["Hf", 0.0189, 0.3523, 0.6917], ["O", 0.4576, 0.9736, 0.6689], ["Hf", 0.4878, 0.1999, 0.869], ["Hf", 0.5102, 0.323, 0.6862]]}, "definitions": "The barrier for holes is the channel's valence edge less the insulator's, and that for electrons is the insulator's conduction edge less the channel's. By our own rule, the glass's valence edge passes over one filled level for every 20 anions, which in oxides usually puts it 0.2 to 0.7 eV under the highest, and with nitrogen can put it further. Its conduction edge passes over up to as many empty levels that are spread over fewer than ten atoms.", "notes_on_the_results": {"known_limit": "Against 12 measured cases on GaN and SiC, ten of this method's conduction edges were within about 0.8 eV, as often high as low. MgO's was about 3 eV too low, and that of an oxide of Al and Ti 1.5 eV too high. So a change in the barrier for electrons between insulators was no better than predicting none. "}, "run_times": ["r²SCAN and HSE06 on the channel's crystal (4 atoms): 11 s on 16 vCPUs (Intel Xeon).", "melt, quench and vibrations of the glass with PET-MAD, 6 runs (105 atoms): 1,433 to 2,146 s each on 4 vCPUs (AMD EPYC).", "r²SCAN relaxation of the glass in the DFT code, 6 runs (105 atoms): 159 to 619 s each on 16 vCPUs (AMD EPYC, Intel Xeon).", "levels of the glass in the DFT code, once with HSE06 and twice with dielectric-dependent PBE0, 6 runs (105 atoms): 418 to 557 s each on 16 vCPUs (AMD EPYC).", "melt and quench of the insulator on the channel with PET-MAD, 10 runs (282 atoms): 700 to 2,130 s each on 16 vCPUs (AMD EPYC, Intel Xeon).", "r²SCAN relaxation of the stack in the DFT code, 10 runs (372 atoms): 416 to 819 s each on 16 vCPUs (AMD EPYC, Intel Xeon)."]}